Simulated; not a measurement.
{"formula": "Cu3BSe4", "space_group": "I-42m", "property": "Bader charges", "method": {"name": "r²SCAN, with Bader's analysis of the density", "program": "our DFT code", "known_error": "In our tests on over 100 crystals, our DFT code's and VASP's mean charges of an element differed by 0.01 e in the median, and by about 0.3 e at most, in perchlorates, where our DFT code's match a calculation with all the electrons."}, "notes": ["A Bader charge is not an oxidation state: in a salt it's usually smaller, and in an alloy it also counts how the atoms share the space.", "Our own script averages the atoms' charges, and gives any maximum of the density on a bond between two like atoms of a non-metal or metalloid to those atoms.", "Electrons between the atoms, as in an electride, count as an atom's unless the density has a maximum there."], "values": {"mean_charges_e": {"Cu": 0.47, "B": 0.8, "Se": -0.55}, "mean_basin_volumes_Å3": {"Cu": 14.3, "B": 7.0, "Se": 24.6}}, "structure": {"cell": {"a": 5.294, "c": 10.583}, "sites": [["Cu", "2a", 0, 0, 0], ["Cu", "4d", 0, 0.5, 0.25], ["B", "2b", 0, 0, 0.5], ["Se", "8i", 0.2248, 0.2248, 0.3859]], "relaxed_in": "r²SCAN", "starting_structure": "a calculated one from the Alexandria database"}, "ground_state": {"method": "r²SCAN", "program": "our DFT code", "energy_above_hull_meV_per_atom": 0, "magnetic_order": "none"}, "run_times": {"this_property": ["Our DFT code, r²SCAN single point with Bader charges (8 atoms, 600 k-points): 30 s on 4 vCPUs (AMD EPYC)."]}}